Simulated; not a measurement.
{"formula": "Ti2Ta4In3C3", "space_group": "C2/c", "property": "electric field gradients and quadrupole couplings", "method": {"name": "r²SCAN", "program": "dft", "known_error": "In our tests on 74 crystals, 83 quadrupole couplings of various elements lay typically 10% from the measured ones, and within 25% four times in five, though small ones can be far off."}, "notes": ["The gradients are for atoms at rest. Vzz is the tensor's principal value of largest size. A coupling is the size of eQVzz/h, for the isotope's tabulated quadrupole moment Q (Stone, IAEA, INDC(NDS)-0833, 2021). A site's number counts its element's sites in the structure's order.", "Spin–orbit coupling is left out, which can move the gradients at and beside Ta and In. In our tests it moved some heavy elements' by next to nothing, and Bi's in Bi₂Se₃ by over half."], "caution": "Some of these results are doubtful; see the notes after them.", "values": {"sites": {"Ti": {"Vzz_1e21_V_per_m2": 1.72, "asymmetry": 0.25, "isotope": "49Ti", "quadrupole_coupling_size_MHz": 10.3, "highest_NQR_line_MHz": 2.19}, "Ta1": {"Vzz_1e21_V_per_m2": 10.8, "asymmetry": 0.13, "isotope": "181Ta", "quadrupole_coupling_size_MHz": 826, "highest_NQR_line_MHz": 177}, "Ta2": {"Vzz_1e21_V_per_m2": 10.8, "asymmetry": 0.15, "isotope": "181Ta", "quadrupole_coupling_size_MHz": 828, "highest_NQR_line_MHz": 177}, "In1": {"Vzz_1e21_V_per_m2": -20.6, "asymmetry": 0.01, "Vzz_axis": "at 37° to its shortest bond (to Ti)", "isotope": "115In", "quadrupole_coupling_size_MHz": 385, "highest_NQR_line_MHz": 64.1}, "In2": {"Vzz_1e21_V_per_m2": -20.7, "asymmetry": 0.01, "Vzz_axis": "at 36° to its shortest bond (to Ti)", "isotope": "115In", "quadrupole_coupling_size_MHz": 386, "highest_NQR_line_MHz": 64.3}, "C1": {"Vzz_1e21_V_per_m2": 0.5, "asymmetry": 0.16}, "C2": {"Vzz_1e21_V_per_m2": -0.32, "asymmetry": 0.93}}}, "structure": {"cell": {"a": 9.391, "b": 5.425, "c": 14.744, "beta": 102.28}, "sites": [["Ti", "8f", 0.0542, 0.082, 0.9172], ["Ta", "8f", 0.1107, 0.4134, 0.0825], ["Ta", "8f", 0.2241, 0.418, 0.4175], ["In", "4e", 0, 0.5857, 0.25], ["In", "8f", 0.1658, 0.0825, 0.2506], ["C", "4c", 0.25, 0.25, 0], ["C", "8f", 0.0829, 0.2485, 0.5]], "relaxed_in": "r²SCAN", "starting_structure": "a calculated one from the Open Quantum Materials Database"}, "ground_state": {"method": "r²SCAN", "program": "dft", "energy_above_hull_meV_per_atom": 10, "magnetic_order": "none"}, "notes_on_the_results": {"notes": ["By Löwdin's projections, In1's p orbital along the axis of Vzz holds 1.03 electrons, and the two across it 0.66 each on average; In2's p orbital along the axis of Vzz holds 1.03 electrons, and the two across it 0.67 each on average. These counts move charge from anions to cations, so they compare only between sites with like neighbours, and to about 0.03 electron. In our tests such counts followed large changes of a gradient, but not always those of about 10%.", "At Ti, Ta1, Ta2, C1 and C2, a coarser mesh of k-points may change the gradient by up to a quarter, or by 0.04 × 10²¹ V/m² where it is small.", "Where the asymmetry is near 1, Vzz's sign and axis say little."]}, "run_times": {"this_property": ["r²SCAN single point with electric field gradients, 2 runs (24 atoms): 41 s (243 k-points) and 73 s (576 k-points) on 16 vCPUs (Intel Xeon).", "r²SCAN single point (24 atoms, 243 k-points): 62 s on 16 vCPUs (Intel Xeon).", "Together these used 47 vCPU-minutes."]}}